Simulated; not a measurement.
{"series": "dissociative adsorption, as the crystal changes (reaction: Ga(C₂H₅)₃(g) → Ga(C₂H₅)₂* + C₂H₅*; face: (10-10); cover of the other sites: none; site: two bonded surface atoms)", "what_changes": "the crystal", "about": "These values are gathered from the members' own records, and the series may have further members that aren't given here. A pair of members is compared in the methods that have both. The methods disagree on it if two put it in opposite orders, each by more than any stated margin, and it's otherwise too close to tell if one is within that margin. Signs are counted likewise. A percentage is null where the mean size is within the margin. Agreement between methods doesn't show that they're right.", "quantities": [{"quantity": "the adsorption energy, in eV", "methods_and_checks": ["Plane-wave PAW DFT on slabs in the DFT code, with no zero-point terms. A learned potential proposed the structures, r²SCAN+rVV10 converged them, and any other method is a single point on those. This sort of step missed our check against measurements. Against 3 measured activation energies of hydrides' and HCl's sticking on Si(001) and Ge(001), with zero-point terms added and the lowest of our mechanisms for each, r²SCAN+rVV10 was off by 0.33 eV on average (98% of their mean size), and too low in each. On the same structures the error was 0.26 eV (77%) in HSE06-D3(BJ), 0.21 eV (62%) in rev-vdW-DF2, 0.19 eV (57%) in RPBE. An apparent activation energy of sticking is only a rough measure of the saddle's energy from the gas. RPBE has no dispersion term, so can put a state that dispersion binds, as it does a large adsorbed molecule, far too high. The methods' agreement is therefore also counted without it."], "members": [{"member": "AlN, at two bonded surface atoms (bare Al and bare N)", "r²SCAN+rVV10": -2.64, "HSE06-D3(BJ)": -2.91, "rev-vdW-DF2": -2.22, "RPBE": -0.52, "ωB97M-V": -2.72}, {"member": "InN, at two bonded surface atoms (bare In and bare N)", "note": "In its lowest product a fragment is also bonded to a further atom of the surface, and other members may have missed such a form. Its reaction energy is for the product in which Ga(C₂H₅)₂ goes to the In atom and C₂H₅ to the N atom, and its other values are for a path on which Ga(C₂H₅)₂ goes to the N atom and C₂H₅ to the In atom.", "r²SCAN+rVV10": -2.24, "HSE06-D3(BJ)": -2.36, "rev-vdW-DF2": -1.78, "RPBE": -0.29}], "agreement": {"margin": 0.03, "all methods but RPBE": {"on_each_member's_sign": {"agree": 2, "disagree": 0}, "on_each_pair's_order": {"agree": 1, "disagree": 0}}, "all methods": {"on_each_member's_sign": {"agree": 2, "disagree": 0}, "on_each_pair's_order": {"agree": 1, "disagree": 0}}, "HSE06-D3(BJ) against r²SCAN+rVV10": {"on_each_member's_sign": {"agree": 2, "disagree": 0}, "on_each_pair's_order": {"agree": 1, "disagree": 0}, "mean_difference": -0.195, "mean_absolute_difference_as_percent_of_the_mean_size": 8.0, "mean_absolute_difference_in_changes_between_members_as_percent_of_their_mean_size": 37.5}, "rev-vdW-DF2 against r²SCAN+rVV10": {"on_each_member's_sign": {"agree": 2, "disagree": 0}, "on_each_pair's_order": {"agree": 1, "disagree": 0}, "mean_difference": 0.44, "mean_absolute_difference_as_percent_of_the_mean_size": 18.0, "mean_absolute_difference_in_changes_between_members_as_percent_of_their_mean_size": 10.0}, "RPBE against r²SCAN+rVV10": {"on_each_member's_sign": {"agree": 2, "disagree": 0}, "on_each_pair's_order": {"agree": 1, "disagree": 0}, "mean_difference": 2.04, "mean_absolute_difference_as_percent_of_the_mean_size": 83.4, "mean_absolute_difference_in_changes_between_members_as_percent_of_their_mean_size": 42.5}}}, {"quantity": "the reaction energy, in eV", "methods_and_checks": ["Plane-wave PAW DFT on slabs in the DFT code, with no zero-point terms. A learned potential proposed the structures, r²SCAN+rVV10 converged them, and any other method is a single point on those. This sort of step missed our check against measurements. Against 3 measured activation energies of hydrides' and HCl's sticking on Si(001) and Ge(001), with zero-point terms added and the lowest of our mechanisms for each, r²SCAN+rVV10 was off by 0.33 eV on average (98% of their mean size), and too low in each. On the same structures the error was 0.26 eV (77%) in HSE06-D3(BJ), 0.21 eV (62%) in rev-vdW-DF2, 0.19 eV (57%) in RPBE. An apparent activation energy of sticking is only a rough measure of the saddle's energy from the gas. RPBE has no dispersion term, so can put a state that dispersion binds, as it does a large adsorbed molecule, far too high. The methods' agreement is therefore also counted without it."], "members": [{"member": "AlN, at two bonded surface atoms (bare Al and bare N)", "note": "In RPBE another of its products lies lower.", "r²SCAN+rVV10": -3.0, "HSE06-D3(BJ)": -3.32, "rev-vdW-DF2": -2.65, "RPBE": -0.94, "ωB97M-V": -3.11}, {"member": "InN, at two bonded surface atoms (bare In and bare N)", "note": "In its lowest product a fragment is also bonded to a further atom of the surface, and other members may have missed such a form. Its reaction energy is for the product in which Ga(C₂H₅)₂ goes to the In atom and C₂H₅ to the N atom, and its other values are for a path on which Ga(C₂H₅)₂ goes to the N atom and C₂H₅ to the In atom.", "r²SCAN+rVV10": -3.63, "HSE06-D3(BJ)": -3.84, "rev-vdW-DF2": -3.35, "RPBE": -1.72}], "agreement": {"margin": 0.03, "all methods but RPBE": {"on_each_member's_sign": {"agree": 2, "disagree": 0}, "on_each_pair's_order": {"agree": 1, "disagree": 0}}, "all methods": {"on_each_member's_sign": {"agree": 2, "disagree": 0}, "on_each_pair's_order": {"agree": 1, "disagree": 0}}, "HSE06-D3(BJ) against r²SCAN+rVV10": {"on_each_member's_sign": {"agree": 2, "disagree": 0}, "on_each_pair's_order": {"agree": 1, "disagree": 0}, "mean_difference": -0.265, "mean_absolute_difference_as_percent_of_the_mean_size": 8.0, "mean_absolute_difference_in_changes_between_members_as_percent_of_their_mean_size": 17.5}, "rev-vdW-DF2 against r²SCAN+rVV10": {"on_each_member's_sign": {"agree": 2, "disagree": 0}, "on_each_pair's_order": {"agree": 1, "disagree": 0}, "mean_difference": 0.315, "mean_absolute_difference_as_percent_of_the_mean_size": 9.5, "mean_absolute_difference_in_changes_between_members_as_percent_of_their_mean_size": 11.1}, "RPBE against r²SCAN+rVV10": {"on_each_member's_sign": {"agree": 2, "disagree": 0}, "on_each_pair's_order": {"agree": 1, "disagree": 0}, "mean_difference": 1.98, "mean_absolute_difference_as_percent_of_the_mean_size": 59.9, "mean_absolute_difference_in_changes_between_members_as_percent_of_their_mean_size": 23.8}}}]}